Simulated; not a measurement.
{"formula": "MgIn5", "space_group": "P4/mmm", "property": "plasma frequency and Fermi velocity", "method": {"name": "r²SCAN", "program": "The DFT code and BoltzTraP2 26.3.1", "known_error": "In our tests on 28 metals, its plasma frequencies missed the measured ones by 13% in the median and were mostly too high, most of all in the magnets Fe and FeSn, at 1.7 and 2.6 times the measured."}, "notes": ["BoltzTraP2 interpolated the bands from 891 irreducible k-points. The sums over the Fermi surface are at 300 K, without spin–orbit coupling. The plasma frequency is Drude's, unscreened. All electrons are taken to have one mean free path λ, which isn't calculated. Correlations that make electrons heavier are left out."], "values": {"plasma_frequency_eV": 8.28, "rms_fermi_velocity_1e5_m_per_s": 12.9, "resistivity_times_mean_free_path_1e-16_ohm_m2": 9.8, "lowest_plasma_frequency_eV": 7.78, "highest_plasma_frequency_eV": 8.52, "resistivity_times_mean_free_path_along_best_axis_1e-16_ohm_m2": 9.31, "resistivity_times_mean_free_path_along_worst_axis_1e-16_ohm_m2": 11.0}, "structure": {"cell": {"a": 3.255, "c": 14.254}, "sites": [["Mg", "1a", 0, 0, 0], ["In", "1d", 0.5, 0.5, 0.5], ["In", "2g", 0, 0, 0.3241], ["In", "2h", 0.5, 0.5, 0.1514]], "relaxed_in": "r²SCAN", "starting_structure": "a calculated one from the Alexandria database"}, "ground_state": {"method": "r²SCAN", "program": "dft", "energy_above_hull_meV_per_atom": 27, "magnetic_order": "none"}, "notes_on_the_results": {"notes": ["The plasma frequency is 8.52 eV in the ab plane and 7.78 along c, with a root mean square of 8.28. On their own k-mesh, these sums have 0.40 states per eV and atom at the Fermi level.", "The resistivity times λ is 9.31 × 10⁻¹⁶ Ω m² in the ab plane and 11.0 along c, with a harmonic mean of 9.80."]}, "run_times": {"this_property": ["r²SCAN single point with band energies, 2 runs (6 atoms, 288 k-points): 12 s (bands at 63 k-points) and 16 s (bands at 144 k-points) on 4 vCPUs (AMD EPYC).", "r²SCAN single point with band energies, 5 runs (6 atoms, 288 k-points): from 9 s (bands at 360 k-points) to 21 s (bands at 891 k-points) on 16 vCPUs, summing to 62 s.", "BoltzTraP2, band interpolation and Boltzmann transport, 4 runs (6 atoms, 7 bands): from 11 s (63 irreducible k-points) to 16 s (891 irreducible k-points) on 4 vCPUs (AMD EPYC), summing to 50 s.", "Together these used 22 vCPU-minutes."]}}